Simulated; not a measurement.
{"formula": "C15H9NO4S", "space_group": "P-1", "property": "electric field gradients and quadrupole couplings", "method": {"name": "r²SCAN+rVV10", "program": "dft", "known_error": "In our tests on 74 crystals, 83 quadrupole couplings of various elements lay typically 10% from the measured ones, and within 25% four times in five, though small ones can be far off."}, "notes": ["The gradients are for atoms at rest. Vzz is the tensor's principal value of largest size. A coupling is the size of eQVzz/h, for the isotope's tabulated quadrupole moment Q (Stone, IAEA, INDC(NDS)-0833, 2021). A site's number counts its element's sites in the structure's order.", "Our tests had no ²H, and no ¹⁴N in a molecule. Where water or a CH₃, NH₃ or NH₄ group turns, a measured coupling is an average, and can be far smaller.", "The remaining notes are on the crystal's structure and ground state.", "In a crystal of molecules, the gap in r²SCAN+rVV10 was typically 35 to 45% narrower than by G₀W₀ in our tests."], "caution": "Some of these results are doubtful; see the notes after them.", "values": {"sites": {"C1": {"Vzz_1e21_V_per_m2": 1.41, "asymmetry": 0.8}, "C2": {"Vzz_1e21_V_per_m2": 1.89, "asymmetry": 0.76}, "C3": {"Vzz_1e21_V_per_m2": 4.43, "asymmetry": 0.08}, "C4": {"Vzz_1e21_V_per_m2": -2.13, "asymmetry": 0.33}, "C5": {"Vzz_1e21_V_per_m2": 3.02, "asymmetry": 0.25}, "C6": {"Vzz_1e21_V_per_m2": -2.46, "asymmetry": 0.3}, "C7": {"Vzz_1e21_V_per_m2": 2.71, "asymmetry": 0.32}, "C8": {"Vzz_1e21_V_per_m2": 3.25, "asymmetry": 0.2}, "C9": {"Vzz_1e21_V_per_m2": 2.65, "asymmetry": 0.11}, "C10": {"Vzz_1e21_V_per_m2": 3.72, "asymmetry": 0.8}, "C11": {"Vzz_1e21_V_per_m2": 3.39, "asymmetry": 0.15}, "C12": {"Vzz_1e21_V_per_m2": 2.0, "asymmetry": 0.99}, "C13": {"Vzz_1e21_V_per_m2": 3.26, "asymmetry": 0.21}, "C14": {"Vzz_1e21_V_per_m2": 3.11, "asymmetry": 0.08}, "C15": {"Vzz_1e21_V_per_m2": 3.6, "asymmetry": 0.03}, "H1": {"Vzz_1e21_V_per_m2": 2.88, "asymmetry": 0.06, "isotope": "2H", "quadrupole_coupling_size_MHz": 0.199, "highest_NQR_line_MHz": 0.152}, "H2": {"Vzz_1e21_V_per_m2": 2.86, "asymmetry": 0.05, "isotope": "2H", "quadrupole_coupling_size_MHz": 0.198, "highest_NQR_line_MHz": 0.151}, "H3": {"Vzz_1e21_V_per_m2": 2.88, "asymmetry": 0.07, "isotope": "2H", "quadrupole_coupling_size_MHz": 0.199, "highest_NQR_line_MHz": 0.153}, "H4": {"Vzz_1e21_V_per_m2": 2.85, "asymmetry": 0.04, "isotope": "2H", "quadrupole_coupling_size_MHz": 0.197, "highest_NQR_line_MHz": 0.15}, "H5": {"Vzz_1e21_V_per_m2": 2.9, "asymmetry": 0.07, "isotope": "2H", "quadrupole_coupling_size_MHz": 0.201, "highest_NQR_line_MHz": 0.154}, "H6": {"Vzz_1e21_V_per_m2": 3.08, "asymmetry": 0.12, "isotope": "2H", "quadrupole_coupling_size_MHz": 0.213, "highest_NQR_line_MHz": 0.166}, "H7": {"Vzz_1e21_V_per_m2": 2.71, "asymmetry": 0.07, "isotope": "2H", "quadrupole_coupling_size_MHz": 0.187, "highest_NQR_line_MHz": 0.143}, "H8": {"Vzz_1e21_V_per_m2": 2.88, "asymmetry": 0.05, "isotope": "2H", "quadrupole_coupling_size_MHz": 0.199, "highest_NQR_line_MHz": 0.152}, "H9": {"Vzz_1e21_V_per_m2": 2.12, "asymmetry": 0.17, "isotope": "2H", "quadrupole_coupling_size_MHz": 0.147, "highest_NQR_line_MHz": 0.116}, "O1": {"Vzz_1e21_V_per_m2": -17.5, "asymmetry": 0.21, "isotope": "17O", "quadrupole_coupling_size_MHz": 10.8, "highest_NQR_line_MHz": 3.21}, "O2": {"Vzz_1e21_V_per_m2": 12.4, "asymmetry": 0.12, "isotope": "17O", "quadrupole_coupling_size_MHz": 7.71, "highest_NQR_line_MHz": 2.3}, "O3": {"Vzz_1e21_V_per_m2": -12.7, "asymmetry": 0.43, "isotope": "17O", "quadrupole_coupling_size_MHz": 7.84, "highest_NQR_line_MHz": 2.28}, "O4": {"Vzz_1e21_V_per_m2": -12.6, "asymmetry": 0.48, "isotope": "17O", "quadrupole_coupling_size_MHz": 7.78, "highest_NQR_line_MHz": 2.24}, "N": {"Vzz_1e21_V_per_m2": -6.17, "asymmetry": 0.5, "Vzz_axis": "at 89° to the line to its nearest atom, an H", "isotope": "14N", "quadrupole_coupling_size_MHz": 3.05, "highest_NQR_line_MHz": 2.67}, "S": {"Vzz_1e21_V_per_m2": -17.3, "asymmetry": 0.97, "isotope": "33S", "quadrupole_coupling_size_MHz": 29.1, "highest_NQR_line_MHz": 16.7}}}, "structure": {"cell": {"a": 6.024, "b": 7.822, "c": 14.332, "alpha": 100.27, "beta": 93.2, "gamma": 111.66}, "sites": [["C", "2i", -0.0038, 0.0509, 0.2069], ["C", "2i", 0.0508, 0.2576, 0.6212], ["C", "2i", 0.0403, 0.8929, 0.2344], ["C", "2i", 0.0568, 0.2802, 0.1065], ["C", "2i", 0.1042, 0.6541, 0.85], ["C", "2i", 0.1089, 0.1337, 0.1337], ["C", "2i", 0.1308, 0.2199, 0.7062], ["C", "2i", 0.1638, 0.8786, 0.749], ["C", "2i", 0.214, 0.7347, 0.777], ["C", "2i", 0.1961, 0.8539, 0.4286], ["C", "2i", 0.2119, 0.3888, 0.5776], ["C", "2i", 0.353, 0.1888, 0.0128], ["C", "2i", 0.3747, 0.3058, 0.7428], ["C", "2i", 0.4532, 0.4768, 0.6159], ["C", "2i", 0.4646, 0.5682, 0.3031], ["H", "2i", 0.1407, 0.5404, 0.8717], ["H", "2i", 0.1465, 0.4188, 0.5131], ["H", "2i", 0.2523, 0.9399, 0.6924], ["H", "2i", 0.2749, 0.5055, 0.2751], ["H", "2i", 0.3405, 0.6855, 0.7423], ["H", "2i", 0.3287, 0.9836, 0.0903], ["H", "2i", 0.4401, 0.2737, 0.8069], ["H", "2i", 0.4229, 0.4198, 0.4174], ["H", "2i", 0.4321, 0.8667, 0.5286], ["O", "2i", 0.1974, 0.8418, 0.2048], ["O", "2i", 0.2663, 0.7789, 0.4935], ["O", "2i", 0.3193, 0.0087, 0.4126], ["O", "2i", 0.495, 0.1714, 0.9586], ["N", "2i", 0.2692, 0.0868, 0.0809], ["S", "2i", 0.2211, 0.3605, 0.0164]], "relaxed_in": "r²SCAN+rVV10", "starting_structure": "a measured one from the Crystallography Open Database"}, "ground_state": {"method": "r²SCAN+rVV10", "program": "dft", "energy_above_hull_meV_per_atom": 210, "magnetic_order": "none"}, "notes_on_the_results": {"notes": ["By Löwdin's projections, N's p orbital along the axis of Vzz holds 1.55 electrons, and the two across it 1.24 each on average. These counts move charge from anions to cations, so they compare only between sites with like neighbours, and to about 0.03 electron. In our tests such counts followed large changes of a gradient, but not always those of about 10%.", "Where the asymmetry is near 1, Vzz's sign and axis say little.", "The remaining notes are on the crystal's structure and ground state.", "Its volume ends 5% smaller than in the measured structure from which it began. The calculation leaves out thermal and zero-point expansion."]}, "run_times": {"this_property": ["r²SCAN+rVV10 single point with electric field gradients (60 atoms, 80 k-points): 27 s on 16 vCPUs (AMD EPYC).", "r²SCAN+rVV10 single point (60 atoms, 80 k-points): 38 s on 16 vCPUs (AMD EPYC).", "Together these used 17 vCPU-minutes."]}}